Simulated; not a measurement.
{"formula": "NaLiFeCl4", "space_group": "Imma", "property": "band gap", "method": {"name": "HSE06, without phonons or spin–orbit coupling", "program": "dft", "known_error": "In our tests on 44 magnetic insulators of 3d metals, HSE06 missed the measured gap, mostly an edge of absorption, by 0.7 eV on average, and was usually too wide."}, "notes": ["Whether the gap is direct is judged in the zone of the magnetic cell, which is twice as large as the crystal's primitive cell and folds its bands.", "Excitations within a partly filled d shell can absorb light far below this gap.", "The remaining notes are on the crystal's structure and ground state.", "r²SCAN+U can choose the wrong magnetic order, or give one to a crystal that really has none."], "values": {"band_gap_eV": 3.71, "gap_type": "direct", "least_direct_gap_eV": 3.71, "sizes_of_the_largest_moments_within_atomic_spheres_μB": {"Fe": 3.54}}, "structure": {"cell": {"a": 7.474, "b": 7.594, "c": 10.894}, "sites": [["Na", "4c", 0.25, 0.25, 0.25], ["Li", "4a", 0, 0, 0], ["Fe", "4e", 0, 0.25, 0.6287], ["Cl", "8h", 0, 0.0091, 0.763], ["Cl", "8i", 0.2457, 0.25, 0.9982]], "relaxed_in": "r²SCAN+U (U = 2.5 eV on Fe)", "starting_structure": "a calculated one from the Alexandria database"}, "ground_state": {"method": "r²SCAN+U", "program": "dft", "energy_above_hull_meV_per_atom": 44, "band_gap_eV": 2.98, "magnetic_order": "antiferromagnetic"}, "run_times": {"this_property": ["HSE06 single point with band energies (28 atoms, 16 k-points, bands at 4 k-points, spin-polarised): 91 s on 32 vCPUs (Intel Xeon)."]}}